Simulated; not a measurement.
{"formula": "Ti2ON2", "space_group": "P1", "property": "relaxed structure and formation energy", "method": {"name": "r²SCAN", "program": "dft", "known_error": "On compounds other than oxides and halides in our tests, it missed measured formation enthalpies by 0.06 eV per atom and volumes by 1.6% on average. Its competing phases and elements may have used any of our builds. Put on one zero, their energies agreed within 0.13 meV per atom in nine of ten, but about one magnetic run in fifty ended in another state."}, "notes": ["A learned potential took the relaxation's first steps, and DFT finished it. No distortion of lower symmetry was looked for, except any that an order of spins or orbitals brings, so the crystal may be unstable against one.", "The hull is built from a list of measured and predicted phases of these elements, in the same method. Most of those were relaxed by a learned potential and then loosely by DFT, which in a few left the potential's cell as it was.", "In our tests the cohesive energies of 22 transition metals missed by 0.4 eV per atom on average, and a compound carries its elements' errors in proportion.", "A label such as Ti1 counts that element's sites, in the structure's order.", "The formation energy is relative to ω-Ti (lower in r²SCAN than its usual form), O₂ molecules and N₂ molecules.", "The gap in r²SCAN is typically 20 to 30% too narrow, by our tests."], "structure": {"cell": {"a": 8.152, "b": 8.166, "c": 8.168, "alpha": 109.64, "beta": 109.36, "gamma": 109.34}, "sites": [["Ti", "1a", 0, 0, 0], ["Ti", "1a", 0.0066, 0.5114, 0.4991], ["Ti", "1a", 0.0389, 0.284, 0.8324], ["Ti", "1a", 0.2178, 0.2491, 0.5393], ["Ti", "1a", 0.2476, 0.0468, 0.7813], ["Ti", "1a", 0.2645, 0.5508, 0.2962], ["Ti", "1a", 0.2996, 0.8408, 0.0394], ["Ti", "1a", 0.4661, 0.803, 0.7546], ["Ti", "1a", 0.5017, 0.5783, 0.0769], ["Ti", "1a", 0.5156, 0.0874, 0.5799], ["Ti", "1a", 0.5618, 0.3053, 0.3326], ["Ti", "1a", 0.7148, 0.7567, 0.5475], ["Ti", "1a", 0.7447, 0.042, 0.2793], ["Ti", "1a", 0.7715, 0.5563, 0.7951], ["Ti", "1a", 0.8152, 0.3433, 0.0517], ["Ti", "1a", 0.9766, 0.8074, 0.2547], ["O", "1a", 0.2537, 0.593, 0.0643], ["O", "1a", 0.27, 0.5064, 0.5253], ["O", "1a", 0.2968, 0.0932, 0.0651], ["O", "1a", 0.4807, 0.3252, 0.5598], ["O", "1a", 0.5344, 0.0872, 0.8448], ["O", "1a", 0.7114, 0.543, 0.0214], ["O", "1a", 0.7695, 0.8217, 0.3404], ["O", "1a", 0.992, 0.2889, 0.568], ["N", "1a", 0.0267, 0.2756, 0.0677], ["N", "1a", 0.0333, 0.5958, 0.3037], ["N", "1a", 0.0336, 0.7691, 0.026], ["N", "1a", 0.2129, 0.7736, 0.7537], ["N", "1a", 0.2209, 0.9995, 0.5196], ["N", "1a", 0.3086, 0.3234, 0.8346], ["N", "1a", 0.4837, 0.4964, 0.2782], ["N", "1a", 0.4925, 0.8222, 0.5199], ["N", "1a", 0.5252, 0.0426, 0.3333], ["N", "1a", 0.5344, 0.8113, 0.0192], ["N", "1a", 0.7196, 0.7817, 0.8032], ["N", "1a", 0.7469, 0.2697, 0.2393], ["N", "1a", 0.7953, 0.3085, 0.7802], ["N", "1a", 0.8066, 0.5525, 0.5675], ["N", "1a", 0.9827, 0.0069, 0.7388], ["N", "1a", 0.9983, 0.0599, 0.2573]], "relaxed_in": "r²SCAN", "before_relaxation": {"source": "a calculated one from the Materials Project", "space_group": "P1", "cell": {"a": 8.211, "b": 8.222, "c": 8.222, "alpha": 109.61, "beta": 109.41, "gamma": 109.32}, "sites": [["Ti", "1a", 0, 0, 0], ["Ti", "1a", 0.0064, 0.5116, 0.4991], ["Ti", "1a", 0.0391, 0.2848, 0.8343], ["Ti", "1a", 0.2168, 0.2483, 0.5398], ["Ti", "1a", 0.2475, 0.0481, 0.7827], ["Ti", "1a", 0.264, 0.5509, 0.297], ["Ti", "1a", 0.3005, 0.8422, 0.04], ["Ti", "1a", 0.4649, 0.8034, 0.7545], ["Ti", "1a", 0.501, 0.5796, 0.0782], ["Ti", "1a", 0.5158, 0.089, 0.5819], ["Ti", "1a", 0.5628, 0.3071, 0.3353], ["Ti", "1a", 0.7136, 0.7567, 0.5483], ["Ti", "1a", 0.7445, 0.0435, 0.2805], ["Ti", "1a", 0.7717, 0.5581, 0.7967], ["Ti", "1a", 0.8161, 0.3453, 0.0529], ["Ti", "1a", 0.976, 0.8085, 0.2551], ["O", "1a", 0.2528, 0.5932, 0.0642], ["O", "1a", 0.2695, 0.5065, 0.5263], ["O", "1a", 0.2972, 0.0947, 0.0668], ["O", "1a", 0.48, 0.3251, 0.5592], ["O", "1a", 0.5354, 0.0881, 0.8459], ["O", "1a", 0.7112, 0.5435, 0.0218], ["O", "1a", 0.7693, 0.8217, 0.3416], ["O", "1a", 0.9913, 0.2891, 0.5688], ["N", "1a", 0.0268, 0.2758, 0.0692], ["N", "1a", 0.0343, 0.5976, 0.3048], ["N", "1a", 0.034, 0.7698, 0.0265], ["N", "1a", 0.2119, 0.7744, 0.754], ["N", "1a", 0.2206, 0.9992, 0.5204], ["N", "1a", 0.3089, 0.3241, 0.8356], ["N", "1a", 0.483, 0.496, 0.2789], ["N", "1a", 0.4915, 0.8224, 0.5197], ["N", "1a", 0.526, 0.0427, 0.3347], ["N", "1a", 0.5344, 0.8118, 0.0194], ["N", "1a", 0.7188, 0.7825, 0.8046], ["N", "1a", 0.7471, 0.2709, 0.2399], ["N", "1a", 0.796, 0.3099, 0.7813], ["N", "1a", 0.8074, 0.5544, 0.5691], ["N", "1a", 0.9821, 0.007, 0.7394], ["N", "1a", 0.998, 0.0606, 0.2577]]}}, "values": {"formation_energy_eV_per_atom": -2.129, "energy_above_hull_meV_per_atom": 63, "cohesive_energy_eV_per_atom": 6.49, "band_gap_eV": 1.25, "gap_is_direct": true, "least_direct_gap_eV": 1.25, "density_g_per_cm3": 4.43, "volume_Å3_per_atom": 10.47, "magnetic_order": "none", "dimensions_of_bonding": 3, "is_polar": true, "nearest_neighbours_Å": {"Ti–N": 1.93, "Ti–O": 1.95}, "neighbours": {"Ti1 and Ti12": "5 N at 1.98 to 2.11 Å and 1 O at 2.07 to 2.09 Å", "Ti2, Ti3, Ti5, Ti10, Ti11, Ti13, Ti14, Ti15 and Ti16": "4 N at 1.94 to 2.11 Å and 2 O at 2.05 to 2.16 Å", "Ti4": "3 O (1 at 1.95, 1 at 2.04 and 1 at 2.05 Å) and 3 N (1 at 1.98, 1 at 2.00 and 1 at 2.07 Å)", "Ti6 and Ti7": "4 N at 2.00 to 2.07 Å and 2 O at 2.01 to 2.02 Å", "Ti8": "2 O at 1.99 and 2.08 Å and 4 N (1 at 1.99, 1 at 2.02 and 2 at 2.05 Å)", "Ti9": "3 N (1 at 1.93, 1 at 2.00 and 1 at 2.06 Å) and 3 O (1 at 1.99, 1 at 2.04 and 1 at 2.12 Å)", "O1, O2, O3, O4, O5, O6, O7 and O8": "4 Ti at 1.95 to 2.16 Å", "N1, N2, N3, N4, N5, N6, N7, N8, N9, N10, N11, N12, N13, N15 and N16": "4 Ti at 1.93 to 2.11 Å", "N14": "4 Ti (1 at 1.96, 2 at 1.98 and 1 at 2.07 Å)"}, "shortest_distances_of_other_pairs_Å": {"Ti–Ti": 2.96}, "lowest_mixture_of_other_formulas": [{"formula": "Ti8N9", "space_group": "P-1", "share_of_atoms": 0.637, "formation_energy_eV_per_atom": -1.872, "structure_is_from": "our own calculations"}, {"formula": "TiO2", "space_group": "I4_1/amd", "share_of_atoms": 0.3, "formation_energy_eV_per_atom": -3.326, "structure_is_from": "the Materials Project"}, {"formula": "N2", "space_group": "Pa-3", "share_of_atoms": 0.062, "formation_energy_eV_per_atom": -0.016, "structure_is_from": "the Materials Project"}], "energy_above_that_mixture_meV_per_atom": 63}, "notes_on_the_results": {"notes": ["Through its 1 to 3 O and 3 to 5 N, each Ti shares edges with 6 Ti, and corners with 6 Ti (Ti–N/O–Ti 121 to 132°).", "The TiO₂ in the mixture lies 14 meV per atom below its usual form, which is in space group P4_2/mnm (COD 9001681).", "Another structure of this formula, one from the Materials Project in space group P1 too, lies 5 meV per atom below the crystal, which counts as a tie, and has nearly the same volume.", "No lower state came from starting with parallel or opposed spins.", "The band gap is direct, at Γ."]}, "run_times": {"relaxation_and_ground_state": ["The learned potential PET-MAD, first guess at the structure, which DFT may not use (40 atoms): 14 s on 4 vCPUs (AMD EPYC).", "r²SCAN single point, 4 runs (40 atoms): from 11 s (3×3×3 k-mesh, light settings) to 33 s (96 k-points) on 16 vCPUs, summing to 95 s.", "r²SCAN relaxation (40 atoms, 3×3×3 k-mesh, 7 steps): 26 s on 16 vCPUs (AMD EPYC).", "r²SCAN single point with band energies, 2 runs (40 atoms, 3×3×3 k-mesh): 29 s (bands at 17 k-points) and 67 s (bands at 126 k-points) on 16 vCPUs (Intel Xeon).", "Together these used 59 vCPU-minutes."]}}